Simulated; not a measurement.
{"material": "amorphous SiO₂/largely crystalline HfO₂ with an oxide layer of Po", "family": "dipole layers between amorphous silica and largely crystalline hafnia", "design": {"dopant": "Po", "codopant": null, "share": 50}, "added_cations_1e14_per_cm2": {"Po": 7.26}, "method": "Learned potentials made this structure. NEP89 quenched the two films, and PET-MAD relaxed them, and then, with every mass set to 25 u, melted the middle of the stack at 5000 K, held it at 3200 K for 4.5 ps, cooled it to 1400 K in 9 ps and then to 100 K, and relaxed it. r²SCAN at 500 eV (PAW, Γ point, dipole correction) then relaxed it for up to 12 steps, towards 0.12 eV/Å. Atoms tagged 0 stayed where the potentials put them, and those tagged 2 moved as one body. The undoped stacks' and crystalline oxides' values were calculated beforehand in the DFT code, with the same PAW files. A threshold shift is the vacuum step of a blank, which is the same stack with a layer of HfO₂, less this stack's.", "check_against_measurements": "This method missed its check: for six elements, differences between mean shifts were 0.32 V off, where 0.25 was allowed and predicting no change gives 0.44. That supports a large change's direction, and not its size. The other quantities are unchecked. No measured shift was compared for Po.", "limits": "There is no silicon channel, gate metal or fixed charge, and the layer was put at the interface by hand. The potentials have no explicit long-range electrostatics. PET-MAD's energies favour large dipoles more than r²SCAN's do, so it probably exaggerates differences between layers. The slab's free faces can set its gap. The melt's height is fixed by an assumed volume for each oxide, which the added thickness mostly repeats.", "note": "This is one small glass. Its step scatters from glass to glass by 0.6 to 1.2 V, depending on the layer, so only the mean of many is a prediction. A state's shares are as the DFT code divides it among the atoms, and another division would give other shares.", "zero_of_the_shifts": "The blank only adds HfO₂ to HfO₂, which should shift nothing, yet its vacuum step lies 0.26 ± 0.05 V from that of the stack with no layer, for an unknown cause. So the zero of these shifts is unsure by about that much, and those from the blank were mostly more negative than the measured ones.", "threshold_shift_of_all_cells_V": {"mean": -0.785, "standard_error": 0.059, "cells": 126, "mean_from_the_stack_with_no_layer": -0.517}, "r2SCAN": {"vacuum_step_hafnia_less_silica_eV": -0.612, "slab_gap_eV": 3.518, "highest_filled_state_shares": {"O": 0.94, "Si": 0.0, "Hf": 0.04, "Po": 0.01}, "lowest_empty_state_shares": {"O": 0.46, "Si": 0.02, "Hf": 0.04, "Po": 0.48}, "threshold_shift_V": -1.21, "largest_force_left_eV_per_angstrom": 0.099, "dopants": {"Po": {"effective_coordination_number": 4.26, "oxygen_bond_angstrom": 2.141, "share_of_its_oxygens_on_Si": 0.35, "share_of_its_oxygens_on_Hf": 0.71}}, "Si_O_Si_bridges": 41, "oxygens_on_one_Si": 14, "O_O_bonds": 0}, "structure_from_the_learned_potentials": {"cell_angstrom": [10.5, 10.5, 29.0], "elements": "O O Si O O O O O O Si Si Si Si O O Si O Si O O O Si Si O O Si O O Si O O O O Si O Si Si O O Si O O O O O O O O Si O O O Si O O O O Si Si Si Si O Si Si O O O O O Si O O Hf O O Hf O Hf Hf O O O Hf Hf O O Hf O Hf O Hf O O O Hf O Hf O O O O O Hf O O O O O O O O O O O O O O O O Hf O O Hf Hf O O O Hf O O Hf Hf O O O Hf O O Hf Hf O Hf Hf Hf Po O O Po O O O O O O O O Po Po O Po O O O O Po O Po Po", "tags": "110010010100100011101110111010101001111001101001011001010110000100111010212121212121211122222212111112212222111211112111111211222211222212212122111111111111111111111111", "positions_angstrom": [[1.783, 4.307, 11.624], [4.319, 8.58, 9.625], [0.344, 5.976, 5.944], [9.718, 9.804, 5.132], [4.566, 2.807, 10.221], [4.152, 6.838, 7.631], [7.251, 0.693, 5.017], [8.168, 5.631, 11.391], [0.529, 8.757, 7.251], [6.534, 0.273, 13.528], [0.458, 9.596, 8.623], [3.5, 6.407, 6.204], [1.657, 8.527, 12.829], [6.832, 5.11, 6.494], [0.654, 3.058, 7.675], [5.507, 4.121, 6.362], [6.928, 10.125, 9.565], [9.897, 9.374, 11.279], [7.911, 5.794, 8.817], [6.113, 8.684, 7.636], [2.923, 8.975, 11.905], [4.741, 4.168, 9.336], [7.132, 6.082, 10.222], [4.323, 5.068, 5.747], [10.424, 0.269, 11.858], [3.142, 9.404, 10.368], [3.263, 6.48, 11.159], [5.189, 3.599, 7.87], [1.47, 1.941, 8.465], [5.562, 2.706, 5.49], [6.657, 7.625, 10.517], [8.28, 10.356, 7.22], [5.297, 0.747, 14.499], [6.818, 10.139, 7.903], [4.544, 0.043, 5.1], [3.386, 1.807, 9.798], [4.767, 0.268, 15.951], [6.088, 9.874, 12.192], [9.779, 9.26, 9.646], [5.759, 1.071, 5.654], [3.595, 9.379, 7.251], [1.373, 9.768, 13.842], [5.783, 5.159, 10.087], [9.48, 6.137, 6.873], [3.71, 0.41, 10.476], [8.721, 3.647, 7.224], [3.735, 7.748, 5.242], [1.795, 9.27, 9.512], [0.486, 8.895, 5.617], [1.78, 2.218, 10.055], [8.971, 1.888, 14.761], [1.92, 6.02, 6.421], [4.563, 8.34, 8.055], [9.496, 2.696, 12.504], [1.916, 9.595, 5.172], [3.22, 4.748, 9.273], [0.292, 7.362, 5.047], [6.952, 9.2, 10.944], [8.232, 2.685, 13.521], [8.717, 0.44, 5.748], [3.476, 9.358, 5.622], [0.119, 4.393, 5.465], [10.071, 3.192, 6.459], [2.318, 5.39, 10.48], [9.642, 1.796, 5.747], [0.574, 0.648, 8.247], [0.336, 8.209, 11.947], [3.067, 1.713, 8.153], [7.674, 4.125, 14.005], [8.234, 5.179, 7.361], [8.377, 9.116, 11.704], [5.866, 0.78, 7.25], [6.562, 5.913, 22.457], [6.344, 5.709, 20.28], [4.813, 7.027, 22.166], [8.334, 4.89, 19.749], [6.561, 4.54, 23.929], [4.931, 3.85, 19.816], [1.315, 3.25, 23.557], [4.341, 7.47, 17.739], [3.064, 4.541, 23.928], [2.87, 3.291, 19.922], [8.314, 8.5, 23.553], [8.7, 10.368, 16.271], [1.316, 9.755, 21.97], [4.775, 2.073, 18.836], [1.746, 4.491, 13.808], [2.832, 0.605, 20.272], [3.062, 5.913, 22.454], [3.063, 9.79, 23.929], [10.063, 0.667, 22.453], [10.063, 4.543, 23.93], [3.064, 2.1, 23.983], [6.564, 7.35, 23.982], [2.785, 1.723, 18.57], [1.315, 4.504, 21.973], [10.115, 6.821, 17.373], [10.108, 5.734, 20.422], [8.411, 6.841, 18.647], [1.706, 10.432, 18.124], [0.094, 8.288, 19.032], [8.312, 4.505, 21.974], [8.314, 3.249, 23.556], [1.326, 5.706, 18.258], [10.063, 2.102, 23.981], [3.062, 7.349, 23.979], [4.813, 1.778, 22.166], [10.063, 7.353, 23.981], [6.258, 8.455, 19.539], [3.228, 8.428, 19.925], [3.175, 5.783, 20.421], [8.312, 9.754, 21.969], [6.782, 0.665, 20.272], [1.168, 2.948, 18.101], [3.68, 4.782, 13.369], [7.096, 3.275, 19.602], [8.313, 7.029, 22.165], [10.015, 0.421, 20.332], [8.32, 10.173, 18.35], [0.157, 1.123, 13.665], [9.338, 4.734, 17.882], [10.003, 5.714, 15.603], [2.983, 5.992, 17.029], [6.563, 0.664, 22.456], [4.415, 5.043, 18.322], [5.999, 0.069, 17.062], [10.062, 9.793, 23.922], [1.314, 8.5, 23.553], [4.813, 9.751, 21.972], [1.315, 1.781, 22.166], [8.581, 1.657, 19.529], [1.12, 4.391, 19.809], [4.814, 4.502, 21.971], [6.564, 2.1, 23.982], [6.564, 9.791, 23.928], [4.814, 8.497, 23.555], [9.773, 3.242, 19.969], [8.313, 1.781, 22.165], [3.063, 0.664, 22.457], [1.58, 9.444, 19.904], [1.313, 7.03, 22.164], [4.619, 6.961, 19.631], [10.062, 5.915, 22.457], [4.814, 3.249, 23.555], [4.184, 6.67, 13.072], [1.418, 2.558, 13.965], [1.567, 7.611, 16.668], [8.594, 8.645, 19.714], [0.84, 5.866, 9.959], [2.138, 4.737, 15.745], [10.397, 5.238, 13.021], [3.532, 1.1, 16.619], [7.365, 6.012, 16.083], [7.587, 10.081, 14.582], [4.133, 9.274, 15.646], [0.073, 0.354, 15.691], [1.93, 9.598, 16.122], [10.196, 3.328, 16.676], [4.319, 6.454, 15.392], [5.94, 7.555, 15.995], [7.092, 1.695, 12.941], [9.273, 8.478, 16.439], [6.438, 7.309, 13.994], [2.187, 7.198, 13.64], [5.318, 10.286, 19.161], [8.962, 1.867, 17.514], [8.391, 6.048, 14.264], [10.098, 4.536, 11.141]]}, "structure_after_r2SCAN": {"cell_angstrom": [10.5, 10.5, 29.0], "elements": "O O Si O O O O O O Si Si Si Si O O Si O Si O O O Si Si O O Si O O Si O O O O Si O Si Si O O Si O O O O O O O O Si O O O Si O O O O Si Si Si Si O Si Si O O O O O Si O O Hf O O Hf O Hf Hf O O O Hf Hf O O Hf O Hf O Hf O O O Hf O Hf O O O O O Hf O O O O O O O O O O O O O O O O Hf O O Hf Hf O O O Hf O O Hf Hf O O O Hf O O Hf Hf O Hf Hf Hf Po O O Po O O O O O O O O Po Po O Po O O O O Po O Po Po", "tags": "110010010100100011101110111010101001111001101001011001010110000100111010212121212121211122222212111112212222111211112111111211222211222212212122111111111111111111111111", "positions_angstrom": [[1.594, 4.29, 11.37], [4.307, 8.593, 9.626], [0.344, 5.976, 5.944], [9.718, 9.804, 5.132], [4.484, 2.83, 10.229], [4.152, 6.838, 7.631], [7.251, 0.693, 5.017], [8.02, 5.537, 11.359], [0.529, 8.757, 7.251], [6.329, 0.188, 13.404], [0.458, 9.596, 8.623], [3.5, 6.407, 6.204], [1.502, 8.345, 12.681], [6.832, 5.11, 6.494], [0.654, 3.058, 7.675], [5.507, 4.121, 6.362], [6.895, 10.14, 9.554], [9.799, 9.278, 11.144], [7.875, 5.728, 8.827], [6.113, 8.684, 7.636], [2.824, 8.906, 11.896], [4.633, 4.16, 9.292], [7.028, 6.041, 10.181], [4.323, 5.068, 5.747], [10.397, 0.167, 11.649], [3.11, 9.38, 10.379], [2.972, 6.514, 10.913], [5.189, 3.599, 7.87], [1.468, 1.935, 8.461], [5.562, 2.706, 5.49], [6.612, 7.595, 10.42], [8.28, 10.356, 7.22], [5.066, 0.652, 14.33], [6.818, 10.139, 7.903], [4.544, 0.043, 5.1], [3.344, 1.777, 9.828], [4.44, 0.108, 15.724], [5.928, 9.754, 12.093], [9.701, 9.19, 9.523], [5.759, 1.071, 5.654], [3.595, 9.379, 7.251], [1.108, 9.552, 13.706], [5.634, 5.194, 10.052], [9.48, 6.137, 6.873], [3.668, 0.388, 10.525], [8.721, 3.647, 7.224], [3.735, 7.748, 5.242], [1.765, 9.251, 9.523], [0.486, 8.895, 5.617], [1.737, 2.155, 10.063], [8.84, 1.746, 14.48], [1.92, 6.02, 6.421], [4.563, 8.34, 8.055], [9.305, 2.584, 12.212], [1.916, 9.595, 5.172], [3.102, 4.685, 9.116], [0.292, 7.362, 5.047], [6.865, 9.154, 10.88], [8.078, 2.568, 13.278], [8.717, 0.44, 5.748], [3.476, 9.358, 5.622], [0.119, 4.393, 5.465], [10.071, 3.192, 6.459], [2.098, 5.381, 10.22], [9.642, 1.796, 5.747], [0.574, 0.648, 8.247], [0.206, 8.062, 11.754], [3.066, 1.697, 8.175], [7.58, 4.002, 13.838], [8.234, 5.179, 7.361], [8.291, 9.095, 11.647], [5.866, 0.78, 7.25], [6.294, 5.765, 22.142], [6.076, 5.574, 19.967], [4.545, 6.878, 21.851], [8.037, 4.761, 19.444], [6.292, 4.392, 23.614], [4.629, 3.706, 19.514], [1.046, 3.101, 23.242], [4.228, 7.286, 17.404], [2.796, 4.392, 23.612], [2.576, 3.142, 19.626], [8.045, 8.351, 23.238], [8.604, 10.273, 16.039], [1.048, 9.606, 21.655], [4.478, 1.895, 18.568], [1.661, 4.393, 13.524], [2.591, 0.446, 19.979], [2.794, 5.765, 22.139], [2.794, 9.642, 23.614], [9.795, 0.518, 22.138], [9.795, 4.394, 23.614], [2.795, 1.951, 23.668], [6.295, 7.201, 23.666], [2.478, 1.578, 18.283], [1.046, 4.356, 21.658], [9.937, 6.681, 17.195], [9.836, 5.591, 20.091], [8.139, 6.749, 18.356], [1.389, 10.3, 17.877], [-0.17, 8.13, 18.825], [8.043, 4.356, 21.659], [8.045, 3.101, 23.241], [1.082, 5.494, 17.96], [9.795, 1.953, 23.666], [2.794, 7.201, 23.664], [4.545, 1.63, 21.851], [9.795, 7.204, 23.666], [5.982, 8.344, 19.312], [2.985, 8.291, 19.535], [2.984, 5.635, 20.095], [8.043, 9.606, 21.654], [6.527, 0.509, 19.977], [0.873, 2.789, 17.786], [3.598, 4.635, 13.022], [6.82, 3.135, 19.272], [8.044, 6.881, 21.85], [9.715, 0.271, 20.018], [8.04, 10.022, 18.024], [0.055, 1.033, 13.443], [9.061, 4.578, 17.618], [9.765, 5.588, 15.424], [2.764, 5.82, 16.735], [6.294, 0.515, 22.141], [4.156, 4.848, 17.981], [5.583, -0.163, 16.884], [9.794, 9.644, 23.607], [1.046, 8.351, 23.238], [4.544, 9.603, 21.657], [1.046, 1.633, 21.851], [8.296, 1.517, 19.225], [0.81, 4.203, 19.52], [4.546, 4.354, 21.656], [6.296, 1.951, 23.667], [6.295, 9.642, 23.613], [4.545, 8.349, 23.24], [9.493, 3.085, 19.679], [8.044, 1.632, 21.85], [2.794, 0.516, 22.142], [1.311, 9.278, 19.618], [1.044, 6.881, 21.849], [4.41, 6.837, 19.336], [9.794, 5.766, 22.142], [4.546, 3.1, 23.24], [4.032, 6.548, 12.815], [1.315, 2.452, 13.636], [1.393, 7.421, 16.461], [8.272, 8.531, 19.436], [0.606, 5.755, 9.671], [1.96, 4.555, 15.464], [10.246, 5.105, 12.856], [3.187, 0.94, 16.349], [7.098, 5.95, 15.83], [7.354, 9.967, 14.462], [3.791, 9.154, 15.312], [-0.019, 0.37, 15.485], [1.637, 9.418, 15.904], [9.926, 3.22, 16.408], [4.085, 6.332, 15.07], [5.687, 7.452, 15.675], [6.894, 1.587, 12.782], [9.286, 8.419, 16.16], [6.192, 7.098, 13.651], [1.997, 6.986, 13.439], [4.982, 10.166, 18.966], [8.703, 1.746, 17.202], [8.218, 5.944, 14.06], [9.929, 4.451, 10.974]]}, "run_times": ["melt and quench of 2 cells with the learned potential PET-MAD, 64 runs (168 atoms): 2,073 to 5,626 s each on 4 vCPUs (AMD EPYC, Intel Xeon).", "r²SCAN relaxation, 128 runs (168 atoms): 518 to 2,267 s each on 16 vCPUs (AMD EPYC, Intel Xeon).", "HSE06 single point, 4 runs (168 atoms): 678 to 897 s each on 16 vCPUs (AMD EPYC)."]}